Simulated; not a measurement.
{"formula": "CuWO4", "space_group": "P2/c", "property": "Raman spectrum", "method": {"name": "harmonic modes at Γ, from force constants by displacements in r²SCAN, and Raman tensors by perturbation theory in PBEsol, with Placzek's formula for a powder's areas at 532 nm and 300 K, off resonance", "program": "The DFT code, with our own scripts for the modes, their symmetries and their areas", "known_error": "In our tests on 11 magnets with a gap, ten of them with a U, half of 62 measured Raman lines were met within 1.2%, and nine in ten within 3.8%."}, "notes": ["Strongest means of largest area. Widths aren't calculated, and a narrow line may stand taller.", "At third order the DFT code takes a magnet only in a GGA without a U, whose gap is usually far too narrow, and the response may then be several times too large. So the lines' areas, the permittivity and any longitudinal frequency are unsettled, and nothing that rests on them counts as a value.", "Only a few kinds of bond are examined in naming a mode's motion, so it may also stretch others.", "Scattering by magnons is left out.", "The values leave out spin–orbit coupling.", "The remaining notes are on the crystal's structure and ground state.", "r²SCAN can choose the wrong magnetic order, or give one to a crystal that really has none."], "caution": "Some of these results are doubtful; see the notes after them.", "values": {"lines_allowed_by_symmetry": 18, "strongest_line_cm-1": null, "strongest_line_percent_of_area": null, "strongest_line_efficiency_1e-9_per_cm_per_sr": null, "total_efficiency_1e-9_per_cm_per_sr": null, "lines": [{"frequency_cm-1": 98, "symmetry": "Bg", "area_percent_of_strongest": null, "kinetic_energy_and_motion": "W 82%"}, {"frequency_cm-1": 131, "symmetry": "Bg", "area_percent_of_strongest": null, "kinetic_energy_and_motion": "Cu 86%"}, {"frequency_cm-1": 132, "symmetry": "Ag", "area_percent_of_strongest": null, "kinetic_energy_and_motion": "W 61%, Cu 28%"}, {"frequency_cm-1": 170, "symmetry": "Bg", "area_percent_of_strongest": null, "kinetic_energy_and_motion": "W 48%, Cu 47%"}, {"frequency_cm-1": 190, "symmetry": "Bg", "area_percent_of_strongest": null, "kinetic_energy_and_motion": "O 81%"}, {"frequency_cm-1": 230, "symmetry": "Ag", "area_percent_of_strongest": null, "kinetic_energy_and_motion": "Cu 50%, O 25%, W 25%"}, {"frequency_cm-1": 239, "symmetry": "Bg", "area_percent_of_strongest": null, "kinetic_energy_and_motion": "O 36%, Cu 35%, W 29%"}, {"frequency_cm-1": 306, "symmetry": "Ag", "area_percent_of_strongest": null, "kinetic_energy_and_motion": "O 94%"}, {"frequency_cm-1": 315, "symmetry": "Bg", "area_percent_of_strongest": null, "kinetic_energy_and_motion": "O 97%"}, {"frequency_cm-1": 341, "symmetry": "Ag", "area_percent_of_strongest": null, "kinetic_energy_and_motion": "O 81%, Cu 18%"}, {"frequency_cm-1": 388, "symmetry": "Bg", "area_percent_of_strongest": null, "kinetic_energy_and_motion": "O 74%"}, {"frequency_cm-1": 439, "symmetry": "Ag", "area_percent_of_strongest": null, "kinetic_energy_and_motion": "O 97%"}, {"frequency_cm-1": 517, "symmetry": "Bg", "area_percent_of_strongest": null, "kinetic_energy_and_motion": "O 99%"}, {"frequency_cm-1": 555, "symmetry": "Ag", "area_percent_of_strongest": null, "kinetic_energy_and_motion": "O 98%"}, {"frequency_cm-1": 643, "symmetry": "Bg", "area_percent_of_strongest": null, "kinetic_energy_and_motion": "O 97%; stretches W–O"}, {"frequency_cm-1": 687, "symmetry": "Ag", "area_percent_of_strongest": null, "kinetic_energy_and_motion": "O 97%; stretches W–O"}, {"frequency_cm-1": 776, "symmetry": "Bg", "area_percent_of_strongest": null, "kinetic_energy_and_motion": "O 92%; stretches W–O"}, {"frequency_cm-1": 912, "symmetry": "Ag", "area_percent_of_strongest": null, "kinetic_energy_and_motion": "O 97%; stretches W–O"}], "optical_modes_by_where_symmetry_allows_them": {"Raman": "8Ag + 10Bg", "infrared": "7Au + 8Bu"}, "mean_electronic_permittivity_in_PBEsol": null}, "structure": {"cell": {"a": 4.684, "b": 5.508, "c": 5.075, "beta": 95.3}, "sites": [["Cu", "2e", 0, 0.1641, 0.25], ["W", "2f", 0.5, 0.6853, 0.25], ["O", "4g", 0.2495, 0.1089, 0.8691], ["O", "4g", 0.2804, 0.3924, 0.4205]], "relaxed_in": "r²SCAN", "starting_structure": "a calculated one from the Materials Project"}, "ground_state": {"method": "r²SCAN", "program": "dft", "energy_above_hull_meV_per_atom": 16, "magnetic_order": "antiferromagnetic"}, "notes_on_the_results": {"notes": ["By the unsettled areas, the line of largest area, at 341 cm⁻¹ and of symmetry Ag, has an efficiency of 135600 × 10⁻⁹ per cm and steradian, and 43% of the area of all the lines. Together, they have 314418 × 10⁻⁹ per cm and steradian.", "In the vibration at 341 cm⁻¹, with the largest move of an atom taken as 0.1 Å, the first-order changes of length include −0.03 to +0.08 Å for Cu–O (1.96 Å long).", "With a least direct gap of only 0.44 eV in PBEsol, the Raman strengths are rough, and in our test a gap of 1.2 eV gave ZnO the wrong strongest line. They grow fast as a gap narrows, so any error in the gap shows in them, and a laser of 2.33 eV that is near the real gap, or above it, gives other strengths, by resonance.", "A separate calculation of its harmonic spectrum, by frozen waves, found no imaginary mode at its own wavevectors.", "The remaining notes are on the crystal's structure and ground state.", "Another structure of this formula, a measured one (COD 2101692) in space group P-1, lies 11 meV per atom below the crystal.", "Without a U, the gap in r²SCAN of a compound with moments on an open d shell can be several times too narrow."]}, "run_times": {"this_property": ["r²SCAN finite-difference Γ-point phonons with their ground state (24 atoms, 84 k-points, spin-polarised): 34 min on 16 vCPUs (AMD EPYC).", "PBEsol single point (24 atoms, 36 k-points, spin-polarised): 20 s on 4 vCPUs (AMD EPYC).", "PBEsol single point (24 atoms, 144 k-points, spin-polarised): 13 s on 16 vCPUs (AMD EPYC).", "PBEsol DFPT Raman tensors and χ⁽²⁾ with their ground state (24 atoms, 50 k-points, 864-point k-mesh for the field's response in a reduced basis, spin-polarised): 1.7 h on 32 vCPUs (AMD EPYC).", "PBEsol single point with band energies, 3 runs (24 atoms, 144 k-points, spin-polarised): from 17 s (bands at 20 k-points) to 42 s (bands at 183 k-points) on 16 vCPUs (AMD EPYC), summing to 78 s.", "Together these used 64 vCPU-hours."]}}